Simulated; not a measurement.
{"formula": "Ba6Pd2N", "space_group": "P2_1/c", "property": "relaxed structure and formation energy", "method": {"name": "r²SCAN", "program": "dft", "known_error": "On alloys and other crystals with few anions or none in our tests, it missed measured formation enthalpies by 0.05 eV per atom and volumes by 1.5% on average. Its competing phases and elements may have used any of our builds. Put on one zero, their energies agreed within 0.13 meV per atom in nine of ten, but about one magnetic run in fifty ended in another state."}, "notes": ["A learned potential took the relaxation's first steps, and DFT finished it. No distortion of lower symmetry was looked for, except any that an order of spins or orbitals brings, so the crystal may be unstable against one.", "The hull is built from a list of measured and predicted phases of these elements, in the same method. Most of those were relaxed by a learned potential and then loosely by DFT, which in a few left the potential's cell as it was.", "In our tests the cohesive energies of 22 transition metals missed by 0.4 eV per atom on average, and a compound carries its elements' errors in proportion.", "The states at the Fermi level are averaged over about 0.1 eV.", "A label such as Ba1 counts that element's sites, in the structure's order.", "The formation energy is relative to bcc Ba, fcc Pd (ferromagnetic in r²SCAN, unlike the real metal; the moments lower that metal by about 10 meV per Pd atom) and N₂ molecules.", "Our list of phases has no other structure of this formula, so none was compared."], "caution": "Some of these results are doubtful; see the notes after them.", "structure": {"cell": {"a": 7.521, "b": 8.359, "c": 13.187, "beta": 125}, "sites": [["Ba", "4e", 0.1108, 0.0421, 0.2345], ["Ba", "4e", 0.2177, 0.7041, 0.0608], ["Ba", "4e", 0.3641, 0.1574, 0.0655], ["Pd", "4e", 0.2925, 0.1067, 0.7514], ["N", "2a", 0, 0, 0]], "relaxed_in": "r²SCAN", "before_relaxation": {"source": "a calculated one from the Alexandria database", "space_group": "P2_1/c", "cell": {"a": 7.542, "b": 8.479, "c": 13.267, "beta": 124.24}, "sites": [["Ba", "4e", 0.1028, 0.0415, 0.2334], ["Ba", "4e", 0.219, 0.7024, 0.0626], ["Ba", "4e", 0.3658, 0.1573, 0.066], ["Pd", "4e", 0.2936, 0.1084, 0.7516], ["N", "2a", 0, 0, 0]]}}, "values": {"formation_energy_eV_per_atom": -0.449, "energy_above_hull_meV_per_atom": 49, "cohesive_energy_eV_per_atom": 3.25, "band_gap_eV": 0.0, "states_at_fermi_level_per_eV_per_atom": 0.73, "unenhanced_sommerfeld_coefficient_mJ_per_K2_per_mol_of_atoms": 1.73, "density_g_per_cm3": 5.14, "volume_Å3_per_atom": 37.73, "magnetic_order": "ferromagnetic", "kind_of_order_is_decided_in_this_method": false, "net_moment_μB_per_formula_unit": 0.31, "dimensions_of_bonding": 3, "is_polar": false, "nearest_neighbours_Å": {"Ba–N": 2.69, "Ba–Pd": 3.19}, "neighbours": {"Ba1": "1 N at 2.72 Å and 2 Pd at 3.19 and 3.38 Å", "Ba2": "1 N at 2.82 Å and 3 Pd (2 at 3.43 and 1 at 3.77 Å)", "Ba3": "1 N at 2.69 Å, 3 Pd (1 at 3.20, 1 at 3.42 and 1 at 3.88 Å) and 4 Ba at 3.79 to 3.94 Å", "Pd": "8 Ba at 3.19 to 3.88 Å", "N": "6 Ba (2 at 2.69, 2 at 2.72 and 2 at 2.82 Å) [NBa₆ octahedron]"}, "lowest_mixture_of_other_formulas": [{"formula": "Ba2Pd", "space_group": "R3m", "share_of_atoms": 0.667, "formation_energy_eV_per_atom": -0.452, "structure_is_from": "OQMD"}, {"formula": "Ba2N", "space_group": "R-3m", "share_of_atoms": 0.333, "formation_energy_eV_per_atom": -0.59, "structure_is_from": "the Materials Project"}], "energy_above_that_mixture_meV_per_atom": 49}, "notes_on_the_results": {"notes": ["The magnetic order is undecided, since no order with opposed spins was tried. DFT often gives a metal weak moments that the real one lacks, so this one's may not be real."]}, "run_times": {"relaxation_and_ground_state": ["The learned potential PET-MAD, first guess at the structure, which DFT may not use (18 atoms): 11 s on 4 vCPUs (AMD EPYC).", "r²SCAN single point (18 atoms, 18 k-points, spin-polarised): 78 s on 4 vCPUs (Intel Xeon).", "r²SCAN single point, 3 runs (18 atoms, 60 k-points, light settings): from 7 s to 27 s (spin-polarised) on 16 vCPUs (AMD EPYC), summing to 57 s.", "r²SCAN relaxation, 4 runs (18 atoms): from 20 s (60 k-points, 5 steps) to 1.8 min (140 k-points, spin-polarised, 2 steps) on 16 vCPUs, summing to 4.3 min.", "r²SCAN single point with band energies (18 atoms, 140 k-points, bands at 119 k-points, spin-polarised): 2.0 min on 16 vCPUs (AMD EPYC).", "Together these used 2.0 vCPU-hours."]}}